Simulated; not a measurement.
{"formula": "Zr2Ir3Si4", "space_group": "Cmce", "property": "relaxed structure and formation energy", "method": {"name": "r²SCAN", "program": "our DFT code", "known_error": "On alloys and other crystals with few anions or none in our tests, it missed measured formation enthalpies by 0.05 eV per atom and volumes by 1.5% on average. Its competing phases and elements may have used any of our builds. Put on one zero, their energies agreed within 0.13 meV per atom in nine of ten, but about one magnetic run in fifty ended in another state."}, "notes": ["A learned potential took the relaxation's first steps, and DFT finished it. No distortion of lower symmetry was looked for, except any that an order of spins or orbitals brings, so the crystal may be unstable against one.", "The values with spin–orbit coupling rest on a further run, with no atom moved. All the others leave it out. In our tests on six compounds, our DFT code and VASP differed by 0.01 eV per atom on average in the coupling's effect on the formation energy.", "The hull is built from a list of measured and predicted phases of these elements, in the same method. Most of those were relaxed by a learned potential and then loosely by DFT, which in a few left the potential's cell as it was.", "In our tests the cohesive energies of 22 transition metals missed by 0.4 eV per atom on average, and a compound carries its elements' errors in proportion.", "The states at the Fermi level are averaged over about 0.1 eV.", "A label such as Ir1 counts that element's sites, in the structure's order.", "The formation energy is relative to ω-Zr (lower in r²SCAN than its usual form), fcc Ir and diamond Si.", "Our list of phases has no other structure of this formula, so none was compared."], "structure": {"cell": {"a": 5.491, "b": 14.29, "c": 6.962}, "sites": [["Zr", "8f", 0, 0.0981, 0.3997], ["Ir", "4a", 0, 0, 0], ["Ir", "8e", 0.25, 0.2681, 0.25], ["Si", "8e", 0.25, 0.4366, 0.25], ["Si", "8f", 0, 0.1779, 0.0249]], "relaxed_in": "r²SCAN", "before_relaxation": {"source": "a calculated one from the Alexandria database", "space_group": "Cmce", "cell": {"a": 5.523, "b": 14.378, "c": 7}, "sites": [["Zr", "8f", 0, 0.098, 0.3998], ["Ir", "4a", 0, 0, 0], ["Ir", "8e", 0.25, 0.2689, 0.25], ["Si", "8e", 0.25, 0.4372, 0.25], ["Si", "8f", 0, 0.1779, 0.0261]]}}, "values": {"formation_energy_eV_per_atom": -0.986, "energy_above_hull_meV_per_atom": 14, "cohesive_energy_eV_per_atom": 6.7, "band_gap_eV": 0.0, "states_at_fermi_level_per_eV_per_atom": 0.28, "unenhanced_sommerfeld_coefficient_mJ_per_K2_per_mol_of_atoms": 0.67, "density_g_per_cm3": 10.6, "volume_Å3_per_atom": 15.17, "magnetic_order": "none", "formation_energy_with_spin_orbit_eV_per_atom": -0.974, "band_gap_with_spin_orbit_eV": 0.0, "states_at_fermi_level_with_spin_orbit_per_eV_per_atom": 0.28, "dimensions_of_bonding": 3, "is_polar": false, "nearest_neighbours_Å": {"Ir–Si": 2.39, "Zr–Si": 2.84}, "neighbours": {"Zr": "8 Si at 2.84 to 3.32 Å, 7 Ir at 2.98 to 3.39 Å and 3 Zr (1 at 3.13 and 2 at 3.45 Å)", "Ir1": "6 Si (4 at 2.39 and 2 at 2.55 Å) and 6 Zr (2 at 3.12 and 4 at 3.16 Å) [icosahedron]", "Ir2": "5 Si (1 at 2.41, 2 at 2.45 and 2 at 2.48 Å), 2 Ir at 2.75 Å and 4 Zr (2 at 2.98 and 2 at 3.39 Å)", "Si1": "3 Ir (2 at 2.39 and 1 at 2.41 Å), 4 Si (2 at 2.75 and 2 at 2.87 Å) and 4 Zr (2 at 2.84 and 2 at 2.88 Å)", "Si2": "5 Ir (2 at 2.45, 2 at 2.48 and 1 at 2.55 Å), 4 Zr (1 at 2.85, 2 at 3.02 and 1 at 3.32 Å) and 2 Si at 2.87 Å"}, "lowest_mixture_of_other_formulas": [{"formula": "ZrIrSi", "space_group": "Pnma", "share_of_atoms": 0.6, "formation_energy_eV_per_atom": -1.2, "structure_is_from": "the Materials Project"}, {"formula": "Ir3Si5", "space_group": "P2_1/c", "share_of_atoms": 0.356, "formation_energy_eV_per_atom": -0.666, "structure_is_from": "the Materials Project"}, {"formula": "ZrSi", "space_group": "Cmcm", "share_of_atoms": 0.044, "formation_energy_eV_per_atom": -0.98, "structure_is_from": "the Materials Project"}], "energy_above_that_mixture_meV_per_atom": 14}, "notes_on_the_results": {"notes": ["The relaxed crystal is itself among the listed phases, one from Alexandria.", "No lower state came from starting with parallel or opposed spins.", "Its electrons could fill whole bands, but these overlap the next by at least 0.86 eV."]}, "run_times": {"relaxation_and_ground_state": ["The learned potential PET-MAD, first guess at the structure, which DFT may not use (18 atoms): 11 s on 4 vCPUs (Intel Xeon).", "Our DFT code, r²SCAN single point, 11 runs: from 10 s (18 atoms, 120 k-points, light settings) to 2.1 min (36 atoms, 60 k-points, spin-polarised, light settings) on 4 vCPUs, summing to 7.7 min.", "Our DFT code, r²SCAN relaxation (18 atoms, 160 k-points, 7 steps): 47 s on 4 vCPUs (Intel Xeon Platinum 8488C).", "Our DFT code, r²SCAN single point with band energies (18 atoms, 160 k-points, bands at 152 k-points): 17 s on 16 vCPUs (AMD EPYC).", "Our DFT code, r²SCAN single point with density of states (18 atoms, 72 k-points, 576-point k-mesh for the density of states): 43 s on 4 vCPUs (Intel Xeon).", "Our DFT code, r²SCAN+SOC single point with density of states (18 atoms, 72 k-points, 576-point k-mesh for the density of states): 41 s on 16 vCPUs (AMD EPYC).", "Together these used 53 vCPU-minutes."]}}